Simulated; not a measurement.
{"formula": "Ca2ZnRuO6", "space_group": "C2/m", "property": "magnetic ground state among collinear orders", "method": {"name": "r²SCAN", "program": "dft", "known_error": "On oxides and halides that come out as metals without a U in our tests, it told rightly whether a magnet has a net moment or is an antiferromagnet in 25 of 44, and gave moments to 32 of 38 that have no magnetic order. Its competing phases and elements may have used one too. Put on one zero, their energies agreed within 0.13 meV per atom in nine of ten, but about one magnetic run in fifty ended in another state."}, "notes": ["The moments are spins alone, and a site's is that within a sphere whose radius is about 0.4 of its atom's shortest bond. That holds only a third to three quarters of a 4d or 5d ion's spin.", "A label such as O1 counts that element's sites, in the structure's order.", "The polarisation is averaged over about 0.1 eV.", "Without a U, r²SCAN can turn an insulating oxide or halide with moments into a metal.", "r²SCAN can give a metal moments that are too large, or that the real one lacks, and can choose the wrong order."], "caution": "Some of these results are doubtful; see the notes after them.", "structure": {"cell": {"a": 9.393, "b": 5.443, "c": 5.49, "beta": 125.05}, "sites": [["Ca", "4i", 0.2494, 0, 0.7319], ["Zn", "2a", 0, 0, 0], ["Ru", "2d", 0, 0.5, 0.5], ["O", "4i", 0.263, 0, 0.1643], ["O", "8j", 0.0555, 0.2551, 0.3159]], "relaxed_in": "r²SCAN", "starting_structure": "a calculated one from the Alexandria database"}, "values": {"magnetic_order": "ferromagnetic", "kind_of_order_is_decided_in_this_method": true, "net_moment_μB_per_formula_unit": 2.0, "magnetisation_T": 0.2, "site_moments_μB": {"Ru": 1.1, "O1": 0.07, "O2": 0.07}, "spin_polarisation_at_fermi_level_percent": 100, "whole_band_gap_of_the_insulating_spin_eV": 1.21, "list_of_orders": [{"order": "parallel spins", "energy_meV_per_magnetic_atom": 0}, {"order": "spins opposed in half of the Ru–Ru pairs at 5.43 Å and 1/6 at 5.48 Å", "energy_meV_per_magnetic_atom": 15.3}, {"order": "spins opposed in all of the Ru–Ru pairs at 5.43 Å and 1/3 at 5.48 Å", "energy_meV_per_magnetic_atom": 28}, {"order": "spins opposed in none of the Ru–Ru pairs at 5.43 Å and all at 5.48 Å", "energy_meV_per_magnetic_atom": 33}]}, "ground_state": {"method": "r²SCAN", "program": "dft", "energy_above_hull_meV_per_atom": 45}, "notes_on_the_results": {"notes": ["By their coarse meshes of k-points, the list's energies can be several meV off.", "This is the lowest state found from eight collinear starts. The list's distances and energies, per Ru, are from rougher runs with fewer k-points, on the structure relaxed from parallel spins. With the two compared states relaxed and with the full k-points, the best other state of short period lies 26 meV per Ru higher. An order that turns over less often, as with two layers up and two down, lies closer to parallel spins, at +14.6 meV per Ru with the full k-points, but isn't counted as the best other state. The list leaves out further states, from +41 up.", "It is a half-metal, with its gap in the minority spin.", "The ground state leaves out spin–orbit coupling, which is strong on Ru, and can change or remove the moments, and with them the order and any gap."]}}